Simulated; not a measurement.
{"formula": "ZnSb", "space_group": "P2_1/c", "property": "spin–orbit splittings at the band edges", "method": {"name": "r²SCAN with spin–orbit coupling", "program": "dft", "known_error": "In our tests on 11 semiconductors with no atom heavier than tellurium, r²SCAN's split-off energies were typically 5% under the measured ones (in Carrier and Wei, arXiv:cond-mat/0403409), while its gaps are usually too narrow, and its spin splittings have had only one test against measurement (Sakano et al., arXiv:1205.3005)."}, "notes": ["The bands, and so the gap, were made self-consistent with spin–orbit coupling, with no atom moved.", "The crystal has an inversion, which with time reversal keeps every level twofold, so no band's spins are split.", "Coordinates of k are in the reciprocal axes of the conventional cell."], "caution": "The crystal's structure or ground state is in some doubt; see the notes after the results.", "structure": {"cell": {"a": 4.534, "b": 6.418, "c": 8.224, "beta": 122.83}, "sites": [["Zn", "4e", 0.2023, 0.0937, 0.1668], ["Sb", "4e", 0.1195, 0.6529, 0.1496]], "relaxed_in": "r²SCAN+rVV10", "starting_structure": "a calculated one from the Open Quantum Materials Database"}, "values": {"r²SCAN_gap_without_the_coupling_eV": 0.23, "r²SCAN_gap_with_the_coupling_eV": 0.19, "valence_top_at": "near k = (0, 0.32, 0)", "conduction_bottom_at": "near k = (0.04, 0, −0.49)", "valence_spin_splitting_meV": 0, "valence_spin_splitting_coefficient_α_eV_Å": 0, "conduction_spin_splitting_meV": 0, "conduction_spin_splitting_coefficient_α_eV_Å": 0}, "measured": ["Measured on ZnSb (Pbca): band gap 0.56 eV.", "Measured on ZnSb (Pbca): band gap 0.5 eV (298 K).", "Measured on ZnSb (orthorhombic, Pbca): band gap 0.5 eV (indirect)."], "ground_state": {"method": "r²SCAN+rVV10", "program": "dft", "energy_above_hull_meV_per_atom": 6, "magnetic_order": "none"}, "notes_on_the_results": {"notes": ["Without the coupling, neither edge is a threefold level that lies clear of the other bands, so no split-off energy is given.", "The remaining notes are on the crystal's structure and ground state.", "The crystal lies 6 meV per atom above another structure of this formula, a measured one (COD 9008882) in space group Pbca.", "In r²SCAN+rVV10, a gap as narrow as this crystal's is often half the real one, or less."]}, "run_times": {"this_property": ["r²SCAN single point, 2 runs (8 atoms): 9 s (48 k-points) and 11 s (200 k-points) on 4 vCPUs (AMD EPYC).", "r²SCAN single point with band energies, 2 runs (8 atoms, 112 k-points): 9 s (bands at 193 k-points) and 9 s (bands at 110 k-points) on 16 vCPUs (AMD EPYC).", "r²SCAN single point with band energies, 4 runs (8 atoms, 112 k-points): from 8 s (bands at 1 k-point) to 14 s (bands at 42 k-points) on 4 vCPUs (AMD EPYC), summing to 42 s.", "r²SCAN+SOC single point with band energies (8 atoms, 72 k-points, with a search for the band edges over many further k-points): 13 s on 16 vCPUs (AMD EPYC).", "Together these used 12 vCPU-minutes."]}}